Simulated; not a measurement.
{"formula": "Ag2PO3F", "space_group": "C2/c", "property": "point defect", "of": {"defect": "N on O's site", "site": ["O", "8f", 0.1839, 0.3364, 0.3176]}, "method": {"name": "HSE06 supercell at one k-point, with the atoms held where r²SCAN left them after a search in PBEsol, and corrected for its size", "program": "VASP 6.6.1, with our DFT code for the band gap and the permittivities, and pydefect 0.10.1 for the correction"}, "notes": ["Only the nearest neighbours are listed, so longer bonds may be left out.", "The remaining notes are on the crystal's structure and ground state.", "r²SCAN puts Cu's and Ag's filled d levels too high, so such a compound's gap is typically 0.8 to 1.5 eV too narrow, and can close."], "caution": "Some of these results are doubtful; see the notes after them.", "structure": {"cell": {"a": 9.35, "b": 5.446, "c": 14.825, "beta": 84.83}, "sites": [["Ag", "4a", 0, 0, 0], ["Ag", "4e", 0, 0.0336, 0.25], ["Ag", "8f", 0.1255, 0.4466, 0.6768], ["P", "8f", 0.1947, 0.4506, 0.883], ["O", "8f", 0.0802, 0.2547, 0.8751], ["O", "8f", 0.1539, 0.1491, 0.1146], ["O", "8f", 0.1839, 0.3364, 0.3176], ["F", "8f", 0.1571, 0.4339, 0.4805]], "relaxed_in": "r²SCAN", "starting_structure": "a measured one from the Crystallography Open Database"}, "values": {"host_band_gap_eV": 2.67, "stable_charges": [0, -1], "transition_levels": [{"charges": "0/-1", "above_valence_band_eV": 1.37, "below_conduction_band_eV": 1.31}]}, "ground_state": {"method": "r²SCAN", "program": "our DFT code", "energy_above_hull_meV_per_atom": 4, "magnetic_order": "none"}, "notes_on_the_results": {"notes": ["Charges from +1 to −1 were calculated, in a supercell of 112 atoms whose images lie 10.8 Å apart. There, at one mean-value k-point, away from Γ, VASP relaxed eleven defect structures with PBEsol, and then, with r²SCAN, the best at each charge that the defect held. A relaxation stops, often at its first step in the second functional, once it is predicted to gain under 4 meV more in the first or 8 meV in the second, and that gain is counted. One that runs out of steps may have up to 50 meV left. The size correction (after Kumagai and Oba) uses a static permittivity of 7.5 to 9.1 by axis. Of three sites it is on the one that is lowest at a charge of −1, by 0.03 and 0.15 eV in PBEsol. Its other charges were started only there, and on another site its levels may differ.", "VASP then ran HSE06 on four of the defect's structures and on the perfect cell, with the atoms held. Those are the states that were stable in r²SCAN or might become so, and the hybrid hasn't tested any other charge. The valence-band top is the perfect cell's highest level, moved by r²SCAN's step from its k-point to the true top, and the gap of 2.7 eV is HSE06's by our DFT code.", "As the Fermi level rises through the gap, the defect's charge goes from 0 to −1. (0/−1) lies 1.37 eV above the valence-band top and 1.31 eV below the conduction-band bottom. No positive state was found to be stable in the gap (though the crossing (+1/0) lies only 0.17 eV inside the valence band).", "Counting from the valence-band top, the study from r²SCAN's energies, in the same gap, has (0/−1) at 1.54 eV.", "At a charge of −1, it has 1 P at 1.60 Å and 3 Ag at 2.16 to 2.29 Å, where O had 1 P at 1.52 Å, and lies 0.6 Å off the site. At a charge of 0, with one unpaired electron and 68% of the atoms' spin on one N and one Ag, it has 1 P at 1.61 Å and 3 Ag at 2.11 to 2.19 Å, where O had 1 P at 1.52 Å, and lies 0.7 Å off the site.", "At a charge of 0, HSE06 leaves a force of 0.9 eV/Å, net of any in the perfect cell, on an atom, so that state might gain up to some tenths of an eV by relaxing.", "Not every starting structure settled in the search for a distortion that traps a hole at a charge of −1, so a lower state at a charge of 0 may have been missed.", "HSE06 often makes so wide a gap too narrow, by a few tenths of an eV or, in the widest, by over 2 eV, so levels may lie further from one edge or both than is given, and one just inside the true gap may be missed."], "on_the_method": {"known_error": "Only two deep acceptors' levels were checked, which were 0.06 and 0.13 eV deeper than measured."}}, "run_times": {"this_property": ["Our DFT code, r²SCAN single point (28 atoms, 24 k-points): 15 s on 4 vCPUs (AMD EPYC).", "Our DFT code, HSE06 single point with band energies (28 atoms, 42 k-points, bands at 2 k-points): 7.6 min on 16 vCPUs (AMD EPYC).", "Our DFT code, r²SCAN single point with band energies (28 atoms, 54 k-points, bands at 4 k-points): 11 s on 16 vCPUs (AMD EPYC).", "Our DFT code, r²SCAN DFPT Γ-point phonons, permittivity and Born charges with their ground state (28 atoms, 72 k-points, further k-points of its own for the field's response): 6.0 min on 16 vCPUs (AMD EPYC).", "pydefect, finite-size charge corrections, 22 runs: 2 to 4 s each on 4 vCPUs (AMD EPYC), summing to 60 s.", "Its runs, timed or not, include those on the perfect crystal, and the semilocal search for the defect's structures."]}}